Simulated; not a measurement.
{"formula": "Ba2RhPtZn6", "space_group": "Fm-3m", "property": "Bader charges", "method": {"name": "r²SCAN, with Bader's analysis of the density", "program": "our DFT code", "known_error": "In our tests on over 100 crystals, our DFT code's and VASP's mean charges of an element differed by 0.01 e in the median, and by about 0.3 e at most, in perchlorates, where our DFT code's match a calculation with all the electrons."}, "notes": ["A Bader charge is not an oxidation state: in a salt it's usually smaller, and in an alloy it also counts how the atoms share the space.", "Our own script averages the atoms' charges, and gives any maximum of the density on a bond between two like atoms of a non-metal or metalloid to those atoms.", "Electrons between the atoms, as in an electride, count as an atom's unless the density has a maximum there.", "The values leave out spin–orbit coupling."], "values": {"mean_charges_e": {"Ba": 1.29, "Rh": -1.12, "Pt": -1.46, "Zn": 0.0}, "mean_basin_volumes_Å3": {"Ba": 28.0, "Rh": 23.3, "Pt": 27.3, "Zn": 20.8}}, "structure": {"cell": {"a": 9.75}, "sites": [["Ba", "8c", 0.25, 0.25, 0.25], ["Rh", "4a", 0, 0, 0], ["Pt", "4b", 0.5, 0.5, 0.5], ["Zn", "24e", 0.2476, 0, 0]], "relaxed_in": "r²SCAN", "starting_structure": "a calculated one from the Alexandria database"}, "ground_state": {"method": "r²SCAN", "program": "our DFT code", "energy_above_hull_meV_per_atom": 11, "magnetic_order": "none"}, "run_times": {"this_property": ["Our DFT code, r²SCAN single point with Bader charges (10 atoms, 7×7×7 k-mesh): 20 s on 4 vCPUs (AMD EPYC)."]}}